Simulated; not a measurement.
{"formula": "Li2CuCo2O6", "space_group": "C2/m", "property": "relaxed structure and formation energy", "method": {"name": "r²SCAN+U (U = 2.3 eV on Co)", "program": "dft", "known_error": "On oxides and halides with a U in our tests, it missed measured formation enthalpies by 0.03 eV per atom and volumes by 1% on average. Its competing phases and elements may have used any of our builds. Put on one zero, their energies agreed within 0.13 meV per atom in nine of ten, but about one magnetic run in fifty ended in another state."}, "notes": ["A learned potential took the relaxation's first steps, and DFT finished it. No distortion of lower symmetry was looked for, except any that an order of spins or orbitals brings, so the crystal may be unstable against one.", "The hull is built from a list of measured and predicted phases of these elements, in the same method. Most of those were relaxed by a learned potential and then loosely by DFT, which in a few left the potential's cell as it was.", "The energies of the metals with a U, and of O₂, F₂ and Cl₂, each have a shift that is fitted to measured formation enthalpies.", "A label such as O1 counts that element's sites, in the structure's order.", "The formation energy is relative to bcc Li, fcc Cu, Co's fitted energy and O₂'s fitted energy.", "Our list of phases has no other structure of this formula, so none was compared.", "r²SCAN binds monovalent Cu in oxides too weakly against divalent Cu and the metal, by about 0.1 eV for each Cu atom in our test against measurement. So it makes Cu₂O unstable against CuO and Cu, though the real one is stable.", "Its gap is called direct or indirect in the zone of the magnetic cell, which is twice as large as the crystal's primitive cell and folds its bands.", "r²SCAN+U can choose the wrong magnetic order, or give one to a crystal that really has none."], "caution": "Some of these results are doubtful; see the notes after them.", "values": {"formation_energy_eV_per_atom": -1.337, "energy_above_hull_meV_per_atom": 58, "band_gap_eV": 0.55, "gap_is_direct": false, "least_direct_gap_eV": 0.57, "density_g_per_cm3": 4.94, "volume_Å3_per_atom": 8.91, "magnetic_order": "antiferromagnetic", "kind_of_order_is_decided_in_this_method": true, "net_moment_μB_per_formula_unit": 0.0, "dimensions_of_bonding": 3, "is_polar": false, "nearest_neighbours_Å": {"Cu–O": 1.85, "Co–O": 1.87, "Li–O": 2.07}, "neighbours": {"Li": "6 O (2 at 2.07, 2 at 2.10 and 2 at 2.14 Å) [LiO₆ octahedron, angles 82 to 100°]", "Cu": "6 O (2 at 1.85 and 4 at 1.97 Å) [CuO₆ octahedron, angles 82 to 98°]", "Co": "6 O (2 at 1.87, 2 at 1.91 and 2 at 1.93 Å) [CoO₆ octahedron, angles 84 to 98°]", "O1": "1 Cu at 1.85 Å, 2 Co at 1.93 Å and 2 Li at 2.14 Å", "O2": "2 Co at 1.87 and 1.91 Å, 1 Cu at 1.97 Å and 2 Li at 2.07 and 2.10 Å"}, "shortest_distances_of_other_pairs_Å": {"Cu–Co": 2.8, "Co–Co": 2.81, "Li–Li": 2.81, "Li–Cu": 2.87, "Li–Co": 2.87}, "lowest_mixture_of_other_formulas": [{"formula": "LiCoO2", "space_group": "R-3m", "share_of_atoms": 0.727, "formation_energy_eV_per_atom": -1.699, "structure_is_from": "the Materials Project"}, {"formula": "Cu3O4", "space_group": "P2_1/c", "share_of_atoms": 0.212, "formation_energy_eV_per_atom": -0.753, "structure_is_by_analogy": true}, {"formula": "O2", "share_of_atoms": 0.061}], "energy_above_that_mixture_meV_per_atom": 58}, "structure": {"cell": {"a": 4.833, "b": 8.527, "c": 4.993, "beta": 107.81}, "sites": [["Li", "4g", 0, 0.1664, 0], ["Cu", "2c", 0, 0, 0.5], ["Co", "4h", 0, 0.3335, 0.5], ["O", "4i", 0.2577, 0, 0.2931], ["O", "8j", 0.2316, 0.1749, 0.7133]], "relaxed_in": "r²SCAN+U (U = 2.3 eV on Co)", "before_relaxation": {"source": "a calculated one, made by putting other elements into a structure from the Materials Project or the Crystallography Open Database and relaxing it with the learned potential PET-OMat", "space_group": "C2/m", "cell": {"a": 4.89, "b": 8.557, "c": 5.094, "beta": 108.71}, "sites": [["Li", "4g", 0, 0.1654, 0], ["Cu", "2c", 0, 0, 0.5], ["Co", "4h", 0, 0.3347, 0.5], ["O", "4i", 0.2608, 0, 0.2884], ["O", "8j", 0.2366, 0.1754, 0.7125]]}}, "notes_on_the_results": {"notes": ["One compound that might be among its lowest competing phases, Cu₅Co₁₉O₃₂ (structure by analogy, space group R3m, with 56 atoms in its primitive cell), went uncalculated, so the energy above the hull may be too low.", "Through its 6 O, Li shares edges with 3 Li, 2 Cu and 4 Co, and corners with 2 Cu and 4 Co. Through its 6 O, Cu shares edges with 4 Li and 6 Co, and corners with 4 Li. Through its 6 O, Co shares edges with 4 Li, 3 Cu and 3 Co, and corners with 4 Li.", "Occupations of the d shells' natural orbitals, out of 1 for each spin, with U = 2.3 eV on Co: Co, majority 0.98 × 2, 0.97, 0.36, 0.35 and minority 0.99 × 2, 0.96, 0.35, 0.33.", "The crystal has moments on Cu, which has no U, and in our tests on such compounds the gap in r²SCAN+U was typically a third of HSE06's."]}, "run_times": {"relaxation_and_ground_state": ["r²SCAN+U single point, 9 runs (11 atoms): from 10 s to 48 s (both of those: 100 k-points, spin-polarised) on 4 vCPUs, summing to 4.4 min.", "r²SCAN+U single point, 15 runs (spin-polarised): from 8 s to 67 s (both of those: 11 atoms, 294 k-points, light settings) on 16 vCPUs, summing to 6.5 min.", "r²SCAN+U relaxation (11 atoms, 192 k-points, spin-polarised, 6 steps): 21 s on 16 vCPUs (Intel Xeon).", "r²SCAN+U search for the lowest filling of the orbitals (11 atoms, 3×3×3 k-mesh, spin-polarised, light settings): 5.2 min on 4 vCPUs (Intel Xeon).", "r²SCAN+U single point with band energies, 3 runs (22 atoms, 256 k-points, spin-polarised): from 49 s (bands at 17 k-points) to 53 s (bands at 46 k-points) on 16 vCPUs (Intel Xeon), summing to 2.5 min.", "Together these used 3.1 vCPU-hours."]}}